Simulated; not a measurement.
{"formula": "C6H12CaO12S2", "space_group": "P-1", "property": "effective masses", "method": {"name": "r²SCAN+rVV10 without spin–orbit coupling or phonons, as the bare bands' conductivity masses, averaged over each edge's carriers at 300 K", "program": "The DFT code and BoltzTraP2 26.3.1"}, "notes": ["A carrier's mass is the harmonic mean over directions.", "The distance to the next band is the least at one k-point, among the states within 0.1 eV of the edge.", "A density-of-states mass gives the effective density of states at 300 K, and can lie under the conductivity mass where a band isn't parabolic.", "Values are capped at 50 mₑ. A heavier mass is only rough, and the interpolation's noise can make it far too light.", "Coordinates of k are in the reciprocal axes of the conventional cell.", "The remaining notes are on the crystal's structure and ground state.", "The gap in r²SCAN+rVV10 is typically 20 to 30% too narrow, by our tests."], "caution": "Some of these results are doubtful; see the notes after them.", "structure": {"cell": {"a": 8.168, "b": 8.585, "c": 10.957, "alpha": 84.34, "beta": 62.83, "gamma": 87.56}, "sites": [["Ca", "2i", 0.2397, -0.0282, -0.01], ["H", "2i", 0.0872, 0.2673, 0.928], ["H", "2i", 0.0694, 0.5408, 0.3822], ["H", "2i", 0.0975, 0.1604, 0.8178], ["H", "2i", 0.1468, 0.5375, -0.12], ["H", "2i", 0.0657, 0.5305, 0.661], ["H", "2i", 0.1287, 0.2843, 0.6158], ["H", "2i", 0.3141, 0.4347, 0.8581], ["H", "2i", 0.2807, 0.2682, 0.3772], ["H", "2i", 0.2434, 0.4095, 0.0818], ["H", "2i", 0.2713, 0.694, 0.4874], ["H", "2i", 0.3355, 0.4647, 0.1695], ["H", "2i", 0.3655, 0.2095, 0.1521], ["C", "2i", 0.2148, 0.0812, 0.5376], ["C", "2i", 0.215, 0.918, 0.5688], ["C", "2i", 0.2747, 0.1425, 0.4013], ["C", "2i", 0.2717, 0.8194, 0.4643], ["C", "2i", 0.335, 0.0432, 0.2962], ["C", "2i", 0.329, 0.8805, 0.3293], ["O", "2i", -0.0534, 0.8376, 0.0828], ["O", "2i", 0.047, 0.1011, 0.1825], ["O", "2i", 0.0571, 0.4557, 0.6022], ["O", "2i", 0.1608, 0.1747, 0.64], ["O", "2i", 0.1868, 0.4501, 0.9238], ["O", "2i", 0.1405, 0.6671, 0.737], ["O", "2i", 0.2667, 0.8875, 0.7875], ["O", "2i", 0.2848, 0.3751, 0.1502], ["O", "2i", 0.412, 0.196, 0.9014], ["O", "2i", 0.2749, 0.7735, 0.1356], ["O", "2i", 0.4062, 0.097, 0.1619], ["O", "2i", 0.3968, 0.596, 0.2603], ["S", "2i", 0.138, 0.8372, 0.7396], ["S", "2i", 0.4006, 0.7555, 0.198]], "relaxed_in": "r²SCAN+rVV10", "starting_structure": "a measured one from the Crystallography Open Database"}, "values": {"electron_mass_mₑ": 9.0, "electron_masses_by_direction_mₑ": {"at 2° from b": 5.8, "at 4° from a": 7.9, "at 4° from the normal to the ab plane": 29}, "electron_mass_within_layers_mₑ": 12, "electron_density_of_states_mass_mₑ": 6.4, "effective_density_of_conduction_states_at_300_K_per_cm3": 4e+20, "conduction_bottom_at": "Γ", "distance_to_the_next_conduction_band_eV": 0.03, "hole_mass_mₑ": 12, "hole_masses_by_direction_mₑ": {"at 8° from c": 4.4, "at 8° from the normal to the bc plane": 32, "normal to the ac plane": "over 50"}, "hole_mass_within_layers_mₑ": 7.7, "hole_density_of_states_mass_mₑ": 10, "effective_density_of_valence_states_at_300_K_per_cm3": 8e+20, "valence_top_at": "zone-boundary point k = (0.5, −0.5, 0)", "distance_to_the_next_valence_band_eV": 0.04}, "ground_state": {"method": "r²SCAN+rVV10", "program": "dft", "energy_above_hull_meV_per_atom": 119, "magnetic_order": "none"}, "notes_on_the_results": {"notes": ["Holes, whose edge lies at the zone-boundary point k = (0.5, −0.5, 0): 4.36 mₑ at 8° from c, 32.4 at 8° from the normal to the bc plane and 1900 normal to the ac plane, with a harmonic mean of 11.5. Within the layers the mass runs from 4.36 mₑ at 8° from c to 32.4 at 8° from the normal to the bc plane, with a harmonic mean of 7.69. Their density-of-states mass, with all bands and valleys, is 10.1 mₑ. At the edge's own wavevector, the next band lies 0.19 eV lower. Among the states within 0.1 eV of the edge, that vertical distance falls to about 0.04 eV.", "The remaining notes are on the crystal's structure and ground state.", "The crystal's relaxation moved far from the starting structure.", "Started from a learned potential's guess instead, DFT relaxes the crystal into another form, with space group P-1 and 10.09 Å³ per atom, which is 4 meV per atom lower."], "on_the_method": {"known_error": "We have no test on bands as narrow as its electrons' and holes', whose masses depend strongly on the functional, and whose real carriers often hop as small polarons."}}, "run_times": {"this_property": ["r²SCAN+rVV10 single point with band energies, 4 runs (66 atoms, 18 k-points): from 30 s (bands at 42 k-points) to 77 s (bands at 320 k-points) on 16 vCPUs (AMD EPYC), summing to 4.2 min.", "BoltzTraP2, band interpolation and Boltzmann transport (66 atoms, 7 bands, 302 irreducible k-points): 4 s on 4 vCPUs (AMD EPYC).", "Together these used 67 vCPU-minutes."]}}